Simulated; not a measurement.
{"step": "Mo(N(CH3)2)4(NH)* + H* → Mo(N(CH3)2)3(NH)* + HN(CH3)2*", "face": "β-Mo₂N(001)", "about": "Part of a network of reactions for the thermal atomic layer deposition of Mo2N on itself. The slab was cut from the crystal at rev-vdW-DF2's lattice (a = 4.244, c = 7.987 Å), and is 10.3 Å thick, with its lowest 67% of atoms held and Mo and N outermost. In rev-vdW-DF2 it had the lowest surface energy of 12 endings with the film's own formula, of 8 low-index faces that aren't polar, each in its smallest cell. In rev-vdW-DF2's tests of this slab with Cl, CO and an adatom, a finer k-mesh than the energies' moved an energy of adsorption by up to 0.03 eV (1.3%), a wider cell (where the site was the same) by 0.01 eV (0.4%), and more held layers by 0.01 eV (0.6%), where the percentages are of those energies' mean size. In rev-vdW-DF2 3.5% of the bulk crystal's phonon modes are imaginary, down to 125i cm⁻¹, so it may distort, though this slab didn't. By that functional's static energies this ending would take up more N wherever the film is stable, so a lone fragment here binds to a face that would probably be partly covered. Vibrations are taken on a rigid slab, so by the reduced mass the stretch of a bond to one of its N, other than H's, can be a quarter or more too low. The film is taken to be this form of the crystal, though it may grow in another, or be amorphous.", "method": "Plane-wave PAW DFT in our DFT code. rev-vdW-DF2 made the structures and vibrations, from starts that learned potentials proposed, and r²SCAN+rVV10, optB88-vdW and RPBE are single points on those structures. optB88-vdW is close kin to rev-vdW-DF2, so their agreement shows little, and RPBE has no dispersion, so it binds large fragments too weakly. A star marks what is adsorbed. Each fragment is alone in its cell on a clean face, where a film that grows is crowded and rough. Energies are electronic, with no zero-point energy unless they say so. The slab is Mo108N54, with its lowest 108 atoms held, in a cell of 1.62 nm² by 30 Å, with a dipole correction. Its k-mesh is 2×2 shifted for structures and 2×2 shifted for energies, which are extrapolated from a Gaussian smearing of 0.2 eV. Each energy had a search for lower electronic states. rev-vdW-DF2's also tested for a magnet, and the other methods have spin only where it found one. Wavenumbers are with the slab held still, so by the reduced mass the stretch of a bond to one of its atoms is too low, by up to about half where that atom is much the lighter. Reactants and products are each at their lowest found, and apart, from runs that aren't among those timed here. Atoms count as bonded within 1.22 times the sum of their covalent radii plus 0.1 Å, and hollows of different stacking aren't told apart.", "search": "The learned potential PET-MAD began 18 scans and 40 guesses with the bonds half made, and refined the lowest, which it also tried at 24 other places. Another learned potential climbed from 32 copies of the lowest tops. DFT tried 3 of the lowest paths, and a lower one may exist. Moves between sites and conformers are taken to be faster than the step. One calculator jumped between all these structures, which is the likely cause of any warning on its trajectory's energy.", "known_errors": ["Against 15 barriers of small molecules on Ru, Rh, Ir and NiAl, derived from measurements (three are those of functionals that match molecular beams, one of them RPBE), the mean absolute error was 0.41 eV (46% of the mean size) in rev-vdW-DF2, 0.50 (55%) in r²SCAN+rVV10, 0.35 (39%) in optB88-vdW and 0.16 (18%) in RPBE. On average rev-vdW-DF2 put the 7 from the gas 0.56 eV (77%) too low, the 5 splittings on the surface 0.29 eV (31%) too low and the 3 recombinations 0.28 eV (22%) too high. In rev-vdW-DF2, 29 differences between them of over 0.2 eV (0.87 on average) were 58% off, and 86% had the right sign. So rev-vdW-DF2 missed our pass mark (0.2 eV and 25%, with differences under 50% off and 85% right in sign). RPBE met it. Trends between faces are barely tested. No measured case had a halogen, a precursor or a large ligand, or was on Mo or a silicide.", "In all 26 whole reactions that were checked against tabulated enthalpies (of metal halides, carbonyls and RuO₄), all four methods put the way from the gaseous precursor to the film too far uphill, by a mean 1.6 to 1.9 eV a molecule (47% to 57% of the mean size). Their spread doesn't show this error, and how it's shared among the steps is unknown.", "A random 162 steps were searched again on PET-MAD alone, about three times as hard and from another seed. In rev-vdW-DF2 its top was over 0.1 eV lower (about 14% of a typical barrier) in 24, and that much higher in 11. Only 10 of the lower ones were converged saddles that lead to the products, and those were at most 0.5 eV lower.", "As a test of the program alone, VASP made r²SCAN+rVV10 single points on the same structures for 1099 steps of smaller fragments without spin. Its barriers differed from our DFT code's by a mean 0.004 eV (0.6% of their mean size), and by at most 0.03."], "outcome": "The top is a saddle that was converged on DFT's forces, with a negative curvature along its mode. DFT relaxations from its two sides gave the structures before and after it. Those could stop at 0.05 eV/Å, so either may be a shelf and no true minimum.", "top_above_the_reactants_eV": {"rev-vdW-DF2": 1.3, "r²SCAN+rVV10": 1.36, "optB88-vdW": 1.28, "RPBE": 1.13, "range": "0.23 eV, 18% of their mean size (0.08 eV without RPBE)"}, "reaction_energy_eV": {"rev-vdW-DF2": -0.92, "r²SCAN+rVV10": -0.86, "optB88-vdW": -1.0, "RPBE": -1.49, "range": "0.63 eV, 59% of their mean size (0.14 eV without RPBE)", "signs": "agree"}, "rates": {"about": "By transition-state theory, at kT/h over the highest in free energy of the top and the two sides, with no tunnelling, diffusion or count of equivalent paths. Where two fragments meet, a constant is per site, and is to be multiplied by both coverages. The adsorbate's atoms vibrate harmonically on a rigid slab, with imaginary modes and those under 50 cm⁻¹ raised to that, which understates the entropy of what is loosely bound.", "°C": [200, 300, 400], "forward": {"rev-vdW-DF2_zero_point_change_to_the_top_eV": 0.0, "rev-vdW-DF2_prefactor_over_the_top_at_300_°C_per_s": "2.6e+13", "log10_rate_constant_per_s": {"rev-vdW-DF2": [-0.5, 2.0, 3.7], "r²SCAN+rVV10": [-1.2, 1.4, 3.2], "optB88-vdW": [-0.3, 2.2, 3.9], "RPBE": [1.3, 3.5, 5.0], "range": [2.5, 2.1, 1.8], "range_without_RPBE": [0.9, 0.8, 0.7]}}, "backward": {"rev-vdW-DF2_zero_point_change_to_the_top_eV": -0.2, "rev-vdW-DF2_prefactor_over_the_top_at_300_°C_per_s": "6.9e+11", "log10_rate_constant_per_s": {"rev-vdW-DF2": [-9.7, -5.9, -3.2], "r²SCAN+rVV10": [-9.8, -6.0, -3.3], "optB88-vdW": [-10.3, -6.4, -3.7], "RPBE": [-13.9, -9.4, -6.2], "range": [4.2, 3.5, 3.0], "range_without_RPBE": [0.6, 0.5, 0.5]}}}, "in_rev-vdW-DF2": {"apart": {"Mo(N(CH3)2)4(NH)*": "Mo to 4 Mo; N to 1 Mo (×4); H to 1 Mo", "H*": "H to 4 Mo", "Mo(N(CH3)2)3(NH)*": "Mo to 4 Mo; N to 1 Mo (×3)", "HN(CH3)2*": "N to 1 Mo"}, "along_the_path": {"before": {"eV_against_the_top_on_the_structures_mesh": -1.17, "parting_Mo1–N33_Å": 2.42, "forming_N33–H40_Å": 2.71, "bonded": "Mo to 4 Mo; N to 1 Mo (×4); H to 4 Mo"}, "top": {"eV_against_the_top_on_the_structures_mesh": 0.0, "parting_Mo1–N33_Å": 3.17, "forming_N33–H40_Å": 1.41, "bonded": "Mo to 4 Mo; N to 1 Mo (×4); H to 1 Mo; H to 2 Mo"}, "after": {"eV_against_the_top_on_the_structures_mesh": -1.31, "parting_Mo1–N33_Å": 6.13, "forming_N33–H40_Å": 1.03, "bonded": "Mo to 4 Mo; N to 1 Mo (×3)"}}, "at_the_top": {"bonds_to_the_slab_Å": {"Mo1–Mo(s)": [2.9, 2.9, 2.96, 3.0], "N6–Mo(s)": [2.17], "N15–Mo(s)": [2.17], "N33–Mo(s)": [2.31], "H35–Mo(s)": [2.12], "N38–Mo(s)": [2.02], "H40–Mo(s)": [1.96, 2.14]}, "own_bonds_Å": {"Mo1–N6": 2.31, "C2–N6": 1.47, "N6–C7": 1.46, "Mo1–N15": 2.23, "C11–N15": 1.47, "N15–C16": 1.47, "Mo1–N24": 2.03, "C20–N24": 1.45, "N24–C25": 1.45, "C29–N33": 1.48, "N33–C34": 1.46, "Mo1–N38": 1.86}, "bader_charge_e": -1.19, "bader_charges_e": {"Mo1": 1.46, "C2": 0.3, "N6": -1.08, "C7": 0.32, "C11": 0.31, "N15": -1.08, "C16": 0.3, "C20": 0.34, "N24": -1.05, "C25": 0.35, "C29": 0.3, "N33": -1.0, "C34": 0.28, "N38": -1.1}, "work_function_eV": {"clean": 4.16, "with_it": 3.3}, "d_band_centre_of_the_bonded_atoms_when_clean_eV": -0.33, "largest_move_of_a_slab_atom_Å": 0.24, "wavenumbers_cm-1": "1122i 62 71 75 99 106 107 118 136 145 162 164 169 180 189 202 213 233 242 259 260 264 281 281 295 310 314 319 332 334 338 353 361 410 449 457 463 497 507 515 518 526 544 672 794 869 904 909 927 939 998 1002 1005 1028 1039 1052 1054 1062 1073 1091 1093 1095 1097 1108 1111 1136 1167 1181 1181 1211 1230 1335 1348 1352 1374 1378 1382 1390 1400 1402 1406 1414 1417 1418 1422 1426 1430 1433 1435 1439 1450 1452 1455 1473 1523 2597 2645 2746 2785 2797 2822 2840 2843 2847 2866 2874 2900 2902 2917 2928 2932 2953 3014 3048 3057 3060 3064 3097 3141 3309", "structure_Å": "Mo1 0.00 0.00 1.91; C2 -0.98 -3.09 2.59; H3 -0.85 -4.17 2.34; H4 -1.96 -2.78 2.22; H5 -0.97 -3.01 3.69; N6 0.10 -2.31 1.98; C7 1.34 -2.96 2.40; H8 2.22 -2.35 2.20; H9 1.31 -3.23 3.48; H10 1.45 -3.96 1.88; C11 1.22 2.80 2.62; H12 2.12 2.30 2.27; H13 1.29 3.89 2.38; H14 1.17 2.72 3.73; N15 0.01 2.23 2.01; C16 -1.11 3.04 2.53; H17 -2.07 2.56 2.31; H18 -1.10 4.05 2.05; H19 -1.02 3.20 3.62; C20 0.59 -0.82 4.80; H21 0.04 -1.59 5.38; H22 1.06 -0.15 5.54; H23 1.39 -1.32 4.25; N24 -0.29 -0.07 3.92; C25 -1.16 0.76 4.73; H26 -0.61 1.55 5.27; H27 -1.94 1.23 4.12; H28 -1.67 0.14 5.50; C29 -3.40 -0.92 2.97; H30 -4.22 -0.65 3.67; H31 -2.50 -1.14 3.55; H32 -3.73 -1.84 2.45; N33 -3.17 0.17 2.00; C34 -4.07 1.27 2.31; H35 -3.82 2.23 1.78; H36 -4.01 1.57 3.37; H37 -5.14 1.00 2.11; N38 1.86 -0.01 1.77; H39 2.57 0.00 2.51; H40 -3.87 -0.36 0.90; Mo(s) -2.23 0.00 -0.11; Mo(s) 2.03 0.00 -0.24; Mo(s) -0.10 -2.03 -0.16; Mo(s) -0.04 2.04 -0.15; Mo(s) -4.36 2.18 -0.27; Mo(s) -4.37 -2.09 -0.25"}}, "notes": ["Whatever has over nine atoms other than H is in a wider cell than the rest. Each energy is taken against its own cell's clean slab."], "run_times": ["a search for a fragment's poses with the learned potential PET-MAD (201 atoms): 1,843 s on 16 vCPUs (AMD EPYC).", "a search for a step's saddles with the learned potential PET-MAD (202 atoms): 5,926 s on 16 vCPUs (Intel Xeon).", "rev-vdW-DF2 search for a saddle and its ends in our DFT code, with the learned potential PET-MAD choosing the steps, 2 runs (202 atoms): 3,431 to 7,362 s each on 16 vCPUs (AMD EPYC, Intel Xeon).", "rev-vdW-DF2 relaxation of a slab in our DFT code (162 atoms): 446 s on 16 vCPUs (Intel Xeon).", "rev-vdW-DF2 single point on a slab in our DFT code, with a search for lower electronic states, 3 runs (162 to 202 atoms): 199 to 4,836 s each on 16 vCPUs (AMD EPYC, Intel Xeon).", "r²SCAN+rVV10 single point on a slab in our DFT code, with a search for lower electronic states, 2 runs (162 to 202 atoms): 435 to 519 s each on 16 vCPUs (AMD EPYC, Intel Xeon).", "optB88-vdW single point on a slab in our DFT code, with a search for lower electronic states, 2 runs (162 to 202 atoms): 121 to 162 s each on 16 vCPUs (AMD EPYC).", "RPBE single point on a slab in our DFT code, with a search for lower electronic states, 2 runs (162 to 202 atoms): 101 to 378 s each on 16 vCPUs (Intel Xeon).", "searches for saddles and their ends with a learned potential, and not DFT (202 atoms): 34 s on one shared H100.", "rev-vdW-DF2 force constants of an adsorbate by finite differences in our DFT code, 7 runs (202 atoms): 1,900 to 11,565 s each on 16 vCPUs (AMD EPYC, Intel Xeon)."]}